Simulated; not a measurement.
{"formula": "CuTi4N2S", "space_group": "P-6m2", "property": "relaxed structure and formation energy", "method": {"name": "r²SCAN", "program": "dft", "known_error": "On compounds other than oxides and halides in our tests, it missed measured formation enthalpies by 0.06 eV per atom and volumes by 1.6% on average. Its competing phases and elements may have used any of our builds. Put on one zero, their energies agreed within 0.13 meV per atom in nine of ten, but about one magnetic run in fifty ended in another state."}, "notes": ["A learned potential took the relaxation's first steps, and DFT finished it. No distortion of lower symmetry was looked for, except any that an order of spins or orbitals brings, so the crystal may be unstable against one.", "The hull is built from a list of measured and predicted phases of these elements, in the same method. Most of those were relaxed by a learned potential and then loosely by DFT, which in a few left the potential's cell as it was.", "In our tests the cohesive energies of 22 transition metals missed by 0.4 eV per atom on average, and a compound carries its elements' errors in proportion.", "The states at the Fermi level are averaged over about 0.1 eV.", "A label such as Ti1 counts that element's sites, in the structure's order.", "Our list of phases has no other structure of this formula, so none was compared."], "structure": {"cell": {"a": 3.075, "c": 11.948}, "sites": [["Cu", "1a", 0, 0, 0], ["Ti", "2g", 0, 0, 0.3573], ["Ti", "2h", "1/3", "2/3", 0.1693], ["N", "2i", "2/3", "1/3", 0.2603], ["S", "1d", "1/3", "2/3", 0.5]], "relaxed_in": "r²SCAN", "before_relaxation": {"source": "a calculated one from the Open Quantum Materials Database", "space_group": "P-6m2", "cell": {"a": 3.081, "c": 12.001}, "sites": [["Cu", "1a", 0, 0, 0], ["Ti", "2g", 0, 0, 0.358], ["Ti", "2h", "1/3", "2/3", 0.1707], ["N", "2i", "2/3", "1/3", 0.2607], ["S", "1d", "1/3", "2/3", 0.5]]}}, "values": {"formation_energy_eV_per_atom": -1.352, "energy_above_hull_meV_per_atom": 110, "cohesive_energy_eV_per_atom": 5.75, "band_gap_eV": 0.0, "states_at_fermi_level_per_eV_per_atom": 0.6, "unenhanced_sommerfeld_coefficient_mJ_per_K2_per_mol_of_atoms": 1.41, "density_g_per_cm3": 5.35, "volume_Å3_per_atom": 12.23, "magnetic_order": "none", "dimensions_of_bonding": 3, "is_polar": false, "nearest_neighbours_Å": {"Ti–N": 2.08, "Ti–S": 2.46, "Cu–Ti": 2.69}, "neighbours": {"Cu": "6 Ti at 2.69 Å and 6 Cu at 3.08 Å [anticuboctahedron]", "Ti1": "3 N at 2.12 Å, 3 S at 2.46 Å and 10 Ti (3 at 2.86, 6 at 3.08 and 1 at 3.41 Å) [TiN₃S₃ octahedron, angles 77 to 94°]", "Ti2": "3 N at 2.08 Å, 3 Cu at 2.69 Å and 9 Ti (3 at 2.86 and 6 at 3.08 Å)", "N": "6 Ti (3 at 2.08 and 3 at 2.12 Å)", "S": "6 Ti at 2.46 Å"}, "lowest_mixture_of_other_formulas": [{"formula": "Ti6N5", "space_group": "C2/m", "share_of_atoms": 0.407, "formation_energy_eV_per_atom": -1.854, "structure_is_from": "Alexandria"}, {"formula": "TiS", "space_group": "P-6m2", "share_of_atoms": 0.25, "formation_energy_eV_per_atom": -1.651, "structure_is_from": "the Materials Project"}, {"formula": "Ti4CuN2", "space_group": "Cmcm", "share_of_atoms": 0.227, "formation_energy_eV_per_atom": -1.253, "structure_is_from": "Alexandria"}, {"formula": "TiCu4", "space_group": "Pnma", "share_of_atoms": 0.116, "formation_energy_eV_per_atom": -0.091, "structure_is_from": "the Materials Project"}], "energy_above_that_mixture_meV_per_atom": 110}, "notes_on_the_results": {"notes": ["Through its 3 N and 3 S, Ti1 shares a face with 1 Ti, edges with 9 Ti, and corners with 9 Ti (Ti–N/S–Ti 138 to 178°). Through its 3 N, Ti2 shares edges with 3 Ti, and corners with 9 Ti (Ti–N–Ti 95 to 178°). That count leaves out Cu.", "The formation energy is relative to fcc Cu, ω-Ti (lower in r²SCAN than its usual form), N₂ molecules and orthorhombic S₈.", "No lower state came from starting with parallel or opposed spins."]}, "run_times": {"relaxation_and_ground_state": ["The learned potential PET-MAD, first guess at the structure, which DFT may not use (8 atoms): 12 s on 4 vCPUs (Intel Xeon).", "r²SCAN single point, 11 runs: from 14 s (8 atoms, 432 k-points, light settings) to 59 s (16 atoms, 288 k-points, spin-polarised, light settings) on 4 vCPUs (Intel Xeon), summing to 4.8 min.", "r²SCAN single point (16 atoms, 288 k-points, spin-polarised, light settings): 37 s on 16 vCPUs (Intel Xeon).", "r²SCAN relaxation (8 atoms, 576 k-points, 7 steps): 58 s on 4 vCPUs (Intel Xeon).", "r²SCAN relaxation (8 atoms, 1,280 k-points, 4 steps): 15 s on 16 vCPUs (Intel Xeon).", "r²SCAN single point with band energies (8 atoms, 676 k-points, bands at 204 k-points): 36 s on 4 vCPUs (Intel Xeon).", "Together these used 40 vCPU-minutes."]}}